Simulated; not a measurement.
{"material": "amorphous Zr₀.₇La₀.₃O₁.₈₅ on In₂AsP", "family": "amorphous insulators on silicon, germanium and other cubic channels", "design": {"channel": "In2AsP", "host": "Zr", "guest": "La", "share": 0.3, "nitrogen": 0}, "what": "one periodic stack of amorphous Zr₀.₇La₀.₃O₁.₈₅ and In₂AsP(001), with two interfaces", "formula": "In48La14Zr33As20O99P20", "method": "A stack is periodic, with two abrupt interfaces on In₂AsP(001), and has no native oxide, interlayer, hydrogen or fixed charge. Both of the channel's faces end in In. The insulator has just enough extra anions to take the electrons of the faces' cut bonds. The channel is an unstrained, ordered cell of eight atoms, and not a random alloy. The insulator was melted and quenched between the faces by the learned potential PET-MAD, with every mass set to 25 u, under restraints that keep the channel whole, its back bonds free of anions, the anions apart and the film unpolarised. Then r²SCAN relaxed it for up to about eight steps at one k-point, with the channel's inner planes held, and lined up the two sides by the potentials at their atoms. The insulator's edges are medians over 6 cells of the glass alone, which PET-MAD quenched and r²SCAN relaxed. They are from PBE0 with 1/ε∞ of exact exchange, in one snapshot of PET-MAD's zero-point and 300 K vibrations. The channel's edges are HSE06's at r²SCAN's lattice, with the valence edge raised as spin–orbit coupling raises r²SCAN's. The code is our DFT code, but for the channel's lattice and spin–orbit shift and the glass's ε∞, which are VASP's.", "check_against_measurements": {"summary": "This method failed its check, against internal photoemission from one group on 12 channels and photoemission from seven groups on silicon. Between channels, a change in the insulator's conduction edge over the channel's valence edge was 0.68 eV off (root mean square), where 0.5 was allowed and predicting no change gives 0.70. A change of insulator was 0.69 eV off for electrons, against 0.64, and 0.87 for holes, against 0.92. Without silica, both were about twice as far off as predicting no change. Against internal photoemission, the conduction edges of insulators other than silica lay 0.5 eV too low on silicon, on average, and 0.5 eV too high on germanium. Barriers for holes were 0.7 eV too high on average, and Al₂O₃'s and HfO₂'s on silicon 0.9 to 2.3 eV too high. Nine of the alloy channels weren't compared, SiGe among them. The channel's gap, which the barrier for electrons subtracts, is unchecked, as are the density, the permittivity and the bonds.", "properties": {}}, "caveats": ["The potential feels no long-range field, and it sets where the ions near the interface end up, and so the interface's dipole. Melting eight pairs again in r²SCAN moved their mean barriers by up to 0.7 eV, and the standard errors leave that out.", "A stack has a gap if r²SCAN gives it over 0.3 eV at its one k-point. The others are averaged in, and the mean is unsound if they are the majority.", "By our own rule, a cell is partly crystallised if its cations' strongest Bragg peak is over half a perfect crystal's. Glassy ones have 0.15 to 0.4 of it, and some lie between.", "The hybrid's gaps of these glasses can miss those of real films by about 2 eV either way. Silica's is 9.9 eV against a measured 8.9 (Afanas'ev and Stesmans, 2000)."], "this_stack": {"electron_barrier_ev": 2.596, "hole_barrier_ev": 2.391, "r2scan_gap_at_one_k_point_ev": 1.549}, "mean_of_all_stacks": {"electron_barrier_ev": 2.724, "hole_barrier_ev": 2.262, "percent_with_a_gap": 100.0}, "partly_crystallised": false, "strongest_bragg_peak_of_the_cations": 0.419, "mean_atom_of_the_channel_faces": {"bonds_to_insulator_anions": 2.312, "bonds_to_insulator_cations": 0.0, "bonds_along_the_face": 0.125, "share_with_under_four_bonds": 0.0}, "largest_force_left_ev_angstrom": 0.179, "quench_ps": 13.8, "structure_from_learned_potential": {"lattice_angstrom": [[12.012, 0.0, 0.0], [0.0, 12.012, 0.0], [0.0, 0.0, 31.892]], "sites_fractional": [["In", 0.035, 0.0172, 0.4775], ["In", 0.2359, 0.236, 0.4641], ["In", 0.0125, 0.4779, 0.4705], ["In", 0.298, 0.7654, 0.4675], ["In", 0.5132, 0.9874, 0.4679], ["In", 0.7834, 0.2767, 0.4687], ["In", 0.5344, 0.5148, 0.4761], ["In", 0.7508, 0.7173, 0.4824], ["P", 0.1265, 0.3679, 0.4183], ["As", 0.3874, 0.1243, 0.424], ["P", 0.1392, 0.8747, 0.4275], ["As", 0.3917, 0.6133, 0.4234], ["P", 0.635, 0.3797, 0.4262], ["As", 0.8857, 0.1183, 0.4276], ["P", 0.6434, 0.8601, 0.4279], ["As", 0.8872, 0.6224, 0.4285], ["In", 1.0, 0.2442, 0.3749], ["In", 0.25, 0.0018, 0.3771], ["In", 0.0102, 0.7549, 0.3793], ["In", 0.248, 0.5015, 0.3757], ["In", 0.5103, 0.2559, 0.3774], ["In", 0.7481, 0.9977, 0.3788], ["In", 0.5121, 0.7528, 0.3771], ["In", 0.7523, 0.5073, 0.3775], ["P", 0.125, 0.125, 0.3296], ["As", 0.375, 0.375, 0.3296], ["P", 0.125, 0.625, 0.3296], ["As", 0.375, 0.875, 0.3296], ["P", 0.625, 0.125, 0.3296], ["As", 0.875, 0.375, 0.3296], ["P", 0.625, 0.625, 0.3296], ["As", 0.875, 0.875, 0.3296], ["In", 0.004, 0.0, 0.2825], ["In", 0.246, 0.25, 0.2825], ["In", 0.004, 0.5, 0.2825], ["In", 0.246, 0.75, 0.2825], ["In", 0.504, 0.0, 0.2825], ["In", 0.746, 0.25, 0.2825], ["In", 0.504, 0.5, 0.2825], ["In", 0.746, 0.75, 0.2825], ["P", 0.125, 0.375, 0.2354], ["As", 0.375, 0.125, 0.2354], ["P", 0.125, 0.875, 0.2354], ["As", 0.375, 0.625, 0.2354], ["P", 0.625, 0.375, 0.2354], ["As", 0.875, 0.125, 0.2354], ["P", 0.625, 0.875, 0.2354], ["As", 0.875, 0.625, 0.2354], ["In", 0.004, 0.25, 0.1883], ["In", 0.246, 0.0, 0.1883], ["In", 0.004, 0.75, 0.1883], ["In", 0.246, 0.5, 0.1883], ["In", 0.504, 0.25, 0.1883], ["In", 0.746, 0.0, 0.1883], ["In", 0.504, 0.75, 0.1883], ["In", 0.746, 0.5, 0.1883], ["P", 0.125, 0.125, 0.1412], ["As", 0.375, 0.375, 0.1412], ["P", 0.125, 0.625, 0.1412], ["As", 0.375, 0.875, 0.1412], ["P", 0.625, 0.125, 0.1412], ["As", 0.875, 0.375, 0.1412], ["P", 0.625, 0.625, 0.1412], ["As", 0.875, 0.875, 0.1412], ["In", 0.0031, 0.0025, 0.0928], ["In", 0.2381, 0.2611, 0.0939], ["In", 0.9906, 0.5134, 0.0924], ["In", 0.2457, 0.7501, 0.0929], ["In", 0.4985, 0.0077, 0.0958], ["In", 0.7401, 0.2578, 0.0926], ["In", 0.5027, 0.498, 0.092], ["In", 0.7473, 0.7486, 0.0942], ["P", 0.1251, 0.3979, 0.0467], ["As", 0.3786, 0.142, 0.047], ["P", 0.1258, 0.878, 0.0451], ["As", 0.3708, 0.6224, 0.0429], ["P", 0.6191, 0.3743, 0.0401], ["As", 0.8775, 0.1383, 0.0449], ["P", 0.6213, 0.8812, 0.0525], ["As", 0.8721, 0.6419, 0.0407], ["In", 0.0191, 0.2663, 0.0008], ["In", 0.2491, 0.0176, 0.0029], ["In", 0.0296, 0.7599, 0.9854], ["In", 0.2074, 0.547, 0.9915], ["In", 0.5159, 0.2242, 0.9894], ["In", 0.7427, 0.0044, 0.0066], ["In", 0.494, 0.7674, 0.0039], ["In", 0.7049, 0.5393, 0.9965], ["O", 0.7821, 0.2678, 0.703], ["La", 0.0098, 0.788, 0.7396], ["Zr", 0.992, 0.8242, 0.8693], ["O", 0.4116, 0.6135, 0.909], ["La", 0.3872, 0.8773, 0.5679], ["Zr", 0.1591, 0.3708, 0.897], ["Zr", 0.7382, 0.697, 0.7075], ["O", 0.2309, 0.4678, 0.8008], ["O", 0.7969, 0.5717, 0.9385], ["O", 0.7834, 0.5169, 0.7157], ["O", 0.686, 0.0831, 0.7713], ["O", 0.9183, 0.1218, 0.76], ["Zr", 0.8606, 0.3422, 0.5664], ["O", 0.4491, 0.494, 0.5324], ["O", 0.1423, 0.133, 0.5036], ["O", 0.7304, 0.2576, 0.5298], ["La", 0.106, 0.7325, 0.5479], ["O", 0.9851, 0.9985, 0.8729], ["Zr", 0.4286, 0.4485, 0.9187], ["O", 0.5827, 0.8298, 0.9063], ["O", 0.5935, 0.4949, 0.9433], ["Zr", 0.9567, 0.5818, 0.9122], ["Zr", 0.6979, 0.1075, 0.5588], ["Zr", 0.0991, 0.4593, 0.6226], ["O", 0.107, 0.1204, 0.9842], ["O", 0.8711, 0.4558, 0.8779], ["La", 0.1985, 0.2, 0.5728], ["La", 0.4393, 0.3918, 0.6814], ["Zr", 0.3331, 0.1267, 0.8889], ["Zr", 0.6855, 0.4655, 0.7635], ["O", 0.2425, 0.9958, 0.9307], ["O", 0.2146, 0.7237, 0.9697], ["O", 0.1898, 0.5123, 0.674], ["O", 0.6501, 0.0845, 0.8892], ["O", 0.219, 0.8217, 0.6058], ["O", 0.5913, 0.041, 0.5206], ["Zr", 0.9067, 0.3813, 0.7068], ["O", 0.3486, 0.5808, 0.7319], ["O", 0.2846, 0.3381, 0.7301], ["O", 0.6515, 0.2918, 0.8172], ["O", 0.0626, 0.6034, 0.5992], ["O", 0.6397, 0.6132, 0.5099], ["Zr", 0.7794, 0.2018, 0.7897], ["Zr", 0.3726, 0.9322, 0.823], ["O", 0.6718, 0.658, 0.8793], ["O", 0.1266, 0.5517, 0.5097], ["O", 0.5365, 0.4049, 0.7493], ["O", 0.1731, 0.189, 0.8987], ["O", 0.7409, 0.0716, 0.6761], ["Zr", 0.3017, 0.9202, 0.7268], ["O", 0.9796, 0.8412, 0.6067], ["O", 0.4256, 0.987, 0.7675], ["O", 0.2451, 0.4484, 0.5896], ["Zr", 0.6265, 0.8424, 0.6289], ["Zr", 0.8933, 0.1054, 0.6973], ["La", 0.5848, 0.0165, 0.7196], ["O", 0.9073, 0.1308, 0.9273], ["O", 0.2872, 0.6958, 0.5297], ["O", 0.9043, 0.3723, 0.5021], ["O", 0.2677, 0.335, 0.5154], ["O", 0.0283, 0.3353, 0.5852], ["O", 0.313, 0.8026, 0.784], ["O", 0.5016, 0.2959, 0.9297], ["Zr", 0.7444, 0.7269, 0.8206], ["La", 0.2262, 0.6506, 0.8275], ["Zr", 0.5898, 0.2433, 0.8735], ["O", 0.0462, 0.585, 0.9652], ["Zr", 0.8996, 0.2843, 0.8929], ["O", 0.0267, 0.312, 0.8518], ["O", 0.4145, 0.7918, 0.7089], ["O", 0.6067, 0.626, 0.743], ["O", 0.84, 0.1603, 0.8477], ["La", 0.3097, 0.675, 0.6606], ["O", 0.4353, 0.2124, 0.8485], ["O", 0.0325, 0.8702, 0.8081], ["O", 0.3923, 0.8885, 0.4952], ["O", 0.1329, 0.0697, 0.6282], ["O", 0.265, 0.4327, 0.9475], ["O", 0.6478, 0.7072, 0.9783], ["O", 0.2493, 0.0293, 0.8405], ["Zr", 0.8082, 0.0234, 0.8903], ["O", 0.8324, 0.3663, 0.7737], ["O", 0.5421, 0.4332, 0.8665], ["O", 0.0674, 0.8905, 0.9383], ["O", 0.7622, 0.9302, 0.9446], ["O", 0.7375, 0.555, 0.8137], ["O", 0.346, 0.0708, 0.5795], ["O", 0.9845, 0.9657, 0.6886], ["Zr", 0.734, 0.7587, 0.9285], ["O", 0.4389, 0.5545, 0.6404], ["La", 0.4058, 0.3857, 0.8059], ["O", 0.3385, 0.0351, 0.6836], ["O", 0.9253, 0.6698, 0.8495], ["O", 0.4983, 0.9486, 0.6329], ["Zr", 0.4548, 0.6889, 0.7593], ["O", 0.9491, 0.4668, 0.655], ["O", 0.525, 0.7524, 0.5919], ["O", 0.7931, 0.4827, 0.5823], ["O", 0.1803, 0.0294, 0.7483], ["O", 0.0265, 0.9006, 0.5246], ["O", 0.6096, 0.0807, 0.977], ["O", 0.0397, 0.4088, 0.7446], ["La", 0.8776, 0.6343, 0.6193], ["O", 0.5818, 0.1535, 0.6037], ["Zr", 0.5334, 0.9836, 0.9301], ["O", 0.7298, 0.3151, 0.9033], ["O", 0.8032, 0.8604, 0.8631], ["Zr", 0.431, 0.1103, 0.6321], ["O", 0.9989, 0.2355, 0.6853], ["O", 0.4482, 0.9981, 0.874], ["O", 0.9135, 0.7472, 0.9266], ["O", 0.3147, 0.3826, 0.8741], ["Zr", 0.6961, 0.4844, 0.8929], ["O", 0.6974, 0.6785, 0.6412], ["O", 0.3161, 0.2413, 0.6404], ["O", 0.1774, 0.8305, 0.6931], ["La", 0.5815, 0.5527, 0.5904], ["O", 0.4242, 0.6107, 0.8176], ["O", 0.7969, 0.2242, 0.6059], ["O", 0.8496, 0.0514, 0.5357], ["O", 0.8964, 0.7114, 0.6869], ["O", 0.4183, 0.1082, 0.9418], ["O", 0.014, 0.3384, 0.9381], ["O", 0.1422, 0.7563, 0.8813], ["Zr", 0.2802, 0.4934, 0.5332], ["Zr", 0.2551, 0.8249, 0.9249], ["Zr", 0.8796, 0.9039, 0.5603], ["Zr", 0.6738, 0.2373, 0.6514], ["Zr", 0.4996, 0.7052, 0.869], ["O", 0.356, 0.8003, 0.8684], ["O", 0.0941, 0.518, 0.8769], ["Zr", 0.1927, 0.4831, 0.7392], ["O", 0.605, 0.3861, 0.6412], ["O", 0.578, 0.7713, 0.8125], ["O", 0.1013, 0.6272, 0.7671], ["O", 0.4127, 0.8722, 0.9601], ["O", 0.8368, 0.7559, 0.5378], ["O", 0.5276, 0.1876, 0.6825], ["O", 0.7296, 0.9345, 0.5927], ["La", 0.1953, 0.1794, 0.6952], ["Zr", 0.0754, 0.0576, 0.9272], ["La", 0.0673, 0.0635, 0.8062], ["O", 0.8101, 0.7559, 0.7646], ["Zr", 0.1019, 0.9153, 0.6418], ["La", 0.9716, 0.4819, 0.8117], ["O", 0.6589, 0.8426, 0.6935]]}, "structure_after_r2scan": {"lattice_angstrom": [[12.012, 0.0, 0.0], [0.0, 12.012, 0.0], [0.0, 0.0, 31.892]], "sites_fractional": [["In", 0.0296, 0.0079, 0.4776], ["In", 0.2283, 0.2291, 0.4659], ["In", 0.0025, 0.4694, 0.4719], ["In", 0.2906, 0.7609, 0.4681], ["In", 0.5062, 0.9825, 0.4687], ["In", 0.7756, 0.2712, 0.4715], ["In", 0.5253, 0.5119, 0.4774], ["In", 0.7435, 0.7103, 0.4836], ["P", 0.1218, 0.3637, 0.4196], ["As", 0.3837, 0.123, 0.4251], ["P", 0.1362, 0.8717, 0.427], ["As", 0.3869, 0.6106, 0.4236], ["P", 0.6305, 0.3765, 0.4276], ["As", 0.8804, 0.115, 0.4292], ["P", 0.6398, 0.8569, 0.4287], ["As", 0.8829, 0.6187, 0.4293], ["In", 0.9955, 0.2399, 0.3758], ["In", 0.2486, 0.0005, 0.3774], ["In", 0.0066, 0.7515, 0.3795], ["In", 0.2439, 0.4977, 0.3764], ["In", 0.5075, 0.2534, 0.3778], ["In", 0.7454, 0.9952, 0.3795], ["In", 0.5089, 0.7501, 0.3777], ["In", 0.7488, 0.5034, 0.3784], ["P", 0.125, 0.125, 0.3296], ["As", 0.375, 0.375, 0.3296], ["P", 0.125, 0.625, 0.3296], ["As", 0.375, 0.875, 0.3296], ["P", 0.625, 0.125, 0.3296], ["As", 0.875, 0.375, 0.3296], ["P", 0.625, 0.625, 0.3296], ["As", 0.875, 0.875, 0.3296], ["In", 0.004, 0.0, 0.2825], ["In", 0.246, 0.25, 0.2825], ["In", 0.004, 0.5, 0.2825], ["In", 0.246, 0.75, 0.2825], ["In", 0.504, 0.0, 0.2825], ["In", 0.746, 0.25, 0.2825], ["In", 0.504, 0.5, 0.2825], ["In", 0.746, 0.75, 0.2825], ["P", 0.125, 0.375, 0.2354], ["As", 0.375, 0.125, 0.2354], ["P", 0.125, 0.875, 0.2354], ["As", 0.375, 0.625, 0.2354], ["P", 0.625, 0.375, 0.2354], ["As", 0.875, 0.125, 0.2354], ["P", 0.625, 0.875, 0.2354], ["As", 0.875, 0.625, 0.2354], ["In", 0.004, 0.25, 0.1883], ["In", 0.246, 0.0, 0.1883], ["In", 0.004, 0.75, 0.1883], ["In", 0.246, 0.5, 0.1883], ["In", 0.504, 0.25, 0.1883], ["In", 0.746, 0.0, 0.1883], ["In", 0.504, 0.75, 0.1883], ["In", 0.746, 0.5, 0.1883], ["P", 0.125, 0.125, 0.1412], ["As", 0.375, 0.375, 0.1412], ["P", 0.125, 0.625, 0.1412], ["As", 0.375, 0.875, 0.1412], ["P", 0.625, 0.125, 0.1412], ["As", 0.875, 0.375, 0.1412], ["P", 0.625, 0.625, 0.1412], ["As", 0.875, 0.875, 0.1412], ["In", 0.0047, 0.0006, 0.0915], ["In", 0.2354, 0.2625, 0.094], ["In", 0.9889, 0.5137, 0.0916], ["In", 0.2446, 0.7504, 0.0925], ["In", 0.4974, 0.0089, 0.0958], ["In", 0.7389, 0.2566, 0.0915], ["In", 0.4996, 0.4994, 0.0913], ["In", 0.7462, 0.7491, 0.0933], ["P", 0.1188, 0.3924, 0.0455], ["As", 0.3711, 0.1392, 0.0498], ["P", 0.1314, 0.8801, 0.045], ["As", 0.3608, 0.6146, 0.0423], ["P", 0.6081, 0.3677, 0.0388], ["As", 0.8698, 0.1316, 0.043], ["P", 0.6138, 0.8782, 0.0516], ["As", 0.8608, 0.6327, 0.0391], ["In", 0.0125, 0.2577, 0.9993], ["In", 0.2607, 0.0151, 0.9972], ["In", 0.0198, 0.7489, 0.9923], ["In", 0.1941, 0.5366, 0.989], ["In", 0.4916, 0.2172, 0.9871], ["In", 0.7274, 0.0035, 0.0036], ["In", 0.4775, 0.7671, 0.005], ["In", 0.6803, 0.5286, 0.9932], ["O", 0.7613, 0.2514, 0.7097], ["La", 0.9855, 0.7807, 0.7381], ["Zr", 0.9569, 0.8083, 0.8633], ["O", 0.3876, 0.5951, 0.9048], ["La", 0.3744, 0.8679, 0.5682], ["Zr", 0.1331, 0.3586, 0.8962], ["Zr", 0.7158, 0.6775, 0.7088], ["O", 0.2016, 0.4606, 0.8039], ["O", 0.7707, 0.5597, 0.9367], ["O", 0.7559, 0.5004, 0.7177], ["O", 0.6613, 0.0748, 0.7747], ["O", 0.9016, 0.104, 0.7596], ["Zr", 0.8481, 0.333, 0.5698], ["O", 0.4374, 0.4896, 0.5331], ["O", 0.1336, 0.1251, 0.5045], ["O", 0.7211, 0.249, 0.5324], ["La", 0.0944, 0.7254, 0.549], ["O", 0.9634, 0.9786, 0.8757], ["Zr", 0.414, 0.4316, 0.9159], ["O", 0.5535, 0.8275, 0.9127], ["O", 0.5662, 0.4734, 0.9411], ["Zr", 0.9364, 0.5726, 0.914], ["Zr", 0.6851, 0.0995, 0.5617], ["Zr", 0.0834, 0.4535, 0.6244], ["O", 0.1024, 0.1108, 0.9848], ["O", 0.8515, 0.4464, 0.8775], ["La", 0.1841, 0.1913, 0.5744], ["La", 0.418, 0.3812, 0.6821], ["Zr", 0.3097, 0.1447, 0.889], ["Zr", 0.6614, 0.4461, 0.7676], ["O", 0.2141, 0.9848, 0.9169], ["O", 0.1976, 0.7081, 0.9708], ["O", 0.1765, 0.506, 0.6751], ["O", 0.6295, 0.0753, 0.8897], ["O", 0.2073, 0.8141, 0.6075], ["O", 0.5821, 0.0363, 0.5218], ["Zr", 0.8859, 0.3732, 0.708], ["O", 0.3263, 0.5793, 0.7358], ["O", 0.2644, 0.3326, 0.7338], ["O", 0.6418, 0.2937, 0.8119], ["O", 0.0448, 0.5958, 0.5998], ["O", 0.6295, 0.6106, 0.511], ["Zr", 0.7651, 0.1913, 0.7853], ["Zr", 0.3502, 0.941, 0.8252], ["O", 0.6413, 0.6547, 0.8814], ["O", 0.1184, 0.5457, 0.5097], ["O", 0.5113, 0.3963, 0.7498], ["O", 0.1426, 0.1808, 0.9012], ["O", 0.7227, 0.0589, 0.6776], ["Zr", 0.278, 0.9141, 0.7301], ["O", 0.9682, 0.8336, 0.6076], ["O", 0.406, 0.9841, 0.7691], ["O", 0.2295, 0.4482, 0.5907], ["Zr", 0.6107, 0.8321, 0.6312], ["Zr", 0.877, 0.093, 0.6964], ["La", 0.5642, 0.0016, 0.7219], ["O", 0.8852, 0.1231, 0.9265], ["O", 0.276, 0.6949, 0.53], ["O", 0.8951, 0.366, 0.5051], ["O", 0.2572, 0.3266, 0.5179], ["O", 0.0167, 0.3255, 0.588], ["O", 0.2859, 0.8095, 0.7874], ["O", 0.4725, 0.2623, 0.9222], ["Zr", 0.7161, 0.7115, 0.8201], ["La", 0.2033, 0.6506, 0.8268], ["Zr", 0.5734, 0.2298, 0.8665], ["O", 0.0251, 0.5733, 0.9661], ["Zr", 0.8767, 0.2736, 0.8916], ["O", 0.0067, 0.3013, 0.8514], ["O", 0.3964, 0.7885, 0.7129], ["O", 0.5879, 0.6167, 0.7495], ["O", 0.8207, 0.1503, 0.8457], ["La", 0.2976, 0.6717, 0.6628], ["O", 0.4262, 0.1996, 0.8398], ["O", 0.0077, 0.8618, 0.8062], ["O", 0.3845, 0.8844, 0.4955], ["O", 0.1138, 0.064, 0.6291], ["O", 0.249, 0.4244, 0.9438], ["O", 0.6278, 0.6964, 0.9788], ["O", 0.2353, 0.0533, 0.8359], ["Zr", 0.7858, 0.0143, 0.8896], ["O", 0.8229, 0.3616, 0.775], ["O", 0.5179, 0.4154, 0.8636], ["O", 0.0572, 0.8814, 0.9495], ["O", 0.7512, 0.9215, 0.9445], ["O", 0.7002, 0.5373, 0.8199], ["O", 0.3308, 0.0604, 0.5818], ["O", 0.9669, 0.9532, 0.688], ["Zr", 0.7126, 0.7523, 0.9288], ["O", 0.4242, 0.5467, 0.6437], ["La", 0.375, 0.3666, 0.8031], ["O", 0.3157, 0.0258, 0.6851], ["O", 0.8916, 0.6579, 0.8445], ["O", 0.4849, 0.9403, 0.6369], ["Zr", 0.4379, 0.686, 0.7628], ["O", 0.9313, 0.4585, 0.6558], ["O", 0.5064, 0.7431, 0.5952], ["O", 0.7766, 0.4728, 0.584], ["O", 0.1573, 0.0262, 0.7492], ["O", 0.0115, 0.8918, 0.5243], ["O", 0.5846, 0.0723, 0.9762], ["O", 0.0216, 0.4074, 0.7425], ["La", 0.8601, 0.6277, 0.6191], ["O", 0.5665, 0.1426, 0.6066], ["Zr", 0.5003, 0.9811, 0.9311], ["O", 0.7071, 0.3074, 0.9], ["O", 0.774, 0.8492, 0.862], ["Zr", 0.4129, 0.0983, 0.6349], ["O", 0.9775, 0.2275, 0.6866], ["O", 0.4235, 0.0096, 0.8768], ["O", 0.8901, 0.7363, 0.9238], ["O", 0.2901, 0.3296, 0.8753], ["Zr", 0.677, 0.4755, 0.8876], ["O", 0.678, 0.6644, 0.6426], ["O", 0.2984, 0.2326, 0.6423], ["O", 0.1594, 0.8216, 0.6948], ["La", 0.5652, 0.5412, 0.5937], ["O", 0.3966, 0.6126, 0.8196], ["O", 0.7815, 0.2176, 0.6101], ["O", 0.8379, 0.0459, 0.5402], ["O", 0.8736, 0.6954, 0.6882], ["O", 0.3674, 0.0986, 0.9498], ["O", 0.9921, 0.3314, 0.9379], ["O", 0.1082, 0.7495, 0.882], ["Zr", 0.2683, 0.4856, 0.5342], ["Zr", 0.2189, 0.8171, 0.9247], ["Zr", 0.8668, 0.8955, 0.5618], ["Zr", 0.6543, 0.2246, 0.6547], ["Zr", 0.4713, 0.7043, 0.8706], ["O", 0.3314, 0.8039, 0.8718], ["O", 0.0715, 0.5116, 0.8777], ["Zr", 0.1737, 0.4825, 0.7401], ["O", 0.5873, 0.3736, 0.6439], ["O", 0.5499, 0.7684, 0.8145], ["O", 0.083, 0.6231, 0.7667], ["O", 0.3806, 0.8776, 0.9661], ["O", 0.828, 0.7451, 0.5396], ["O", 0.5087, 0.1751, 0.6852], ["O", 0.715, 0.9209, 0.5939], ["La", 0.1749, 0.1732, 0.697], ["Zr", 0.0557, 0.0431, 0.93], ["La", 0.0456, 0.0557, 0.809], ["O", 0.7871, 0.7408, 0.7655], ["Zr", 0.0897, 0.9081, 0.6428], ["La", 0.9593, 0.4722, 0.8119], ["O", 0.639, 0.8267, 0.6955]]}, "definitions": "The barrier for holes is the channel's valence edge less the insulator's, and that for electrons is the insulator's conduction edge less the channel's. By our own rule, the glass's valence edge passes over one filled level for every 20 anions, which in oxides usually puts it 0.2 to 0.7 eV under the highest, and with nitrogen can put it further. Its conduction edge passes over up to as many empty levels that are spread over fewer than ten atoms.", "run_times": ["r²SCAN and HSE06 on the channel's crystal in our DFT code (8 atoms): 118 s on 16 vCPUs (AMD EPYC).", "melt, quench and vibrations of the glass with PET-MAD, 6 runs (97 atoms): 1,274 to 2,112 s each on 4 vCPUs (AMD EPYC, Intel Xeon).", "r²SCAN relaxation of the glass in our DFT code, 6 runs (97 atoms): 145 to 419 s each on 16 vCPUs (AMD EPYC).", "levels of the glass in our DFT code, once with HSE06 and twice with dielectric-dependent PBE0, 6 runs (97 atoms): 240 to 477 s each on 16 vCPUs (AMD EPYC, Intel Xeon).", "melt and quench of the insulator on the channel with PET-MAD, 10 runs (234 atoms): 1,081 to 1,976 s each on 16 vCPUs (AMD EPYC).", "r²SCAN relaxation of the stack in our DFT code, 10 runs (234 atoms): 307 to 572 s each on 16 vCPUs (AMD EPYC, Intel Xeon)."]}